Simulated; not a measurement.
{"molecule": "Mo(NtBu)2Br", "what": "How bromobis(tert-butylimido)molybdenum ionises, takes up an electron and breaks into ions, in the gas", "formula": "C8H18BrMoN2", "ligands": {"NtBu": "tert-butylimido"}, "about": "Each species is calculated as one molecule in vacuum, in its lowest form found. Molecules are chosen to fill series, and some have never been made.", "series": ["The ions of Mo(NtBu)2X, in the gas", "The ions of Mo(NtBu)ₙBr, in the gas", "The ions of Mo(NtBu)2Brₙ, in the gas", "Ions by the loss of NtBu from Mo(NtBu)2X, in the gas", "Ions by the loss of NtBu from Mo(NtBu)2Brₙ, in the gas", "Ions by the loss of X from Mo(NtBu)2X, in the gas", "Ions by the loss of Br from Mo(NtBu)ₙBr, in the gas"], "method": {"program": "PySCF 2.15.1, with density fitting. Our own code converges most of its orbitals, by direct minimisation, moves the atoms, and does some of its sums in a faster order.", "structures": "Relaxed in ωB97X-D3(BJ) and def2-TZVP (def2-SVP on C and H past 12 atoms), with core potentials beyond Kr, and with diffuse s and p functions for an anion. Differences of its forces gave the harmonic vibrations. Hirshfeld's charges and spins rest on spherical, spin-restricted Hartree–Fock atoms in their ground configurations, with fractional fillings.", "search": "A neutral's shapes, conformers and spins were searched with the learned potential OrbMol-v2, and then with DFT. Each ion was relaxed in its likely spins, first in def2-SVP, from the neutral's structure, from forms that the potential proposed and, with up to 8 atoms, from stretched and bent ones. It's the lowest form that any start reached, even if its bonds changed. Other isomers weren't searched for, and may lie lower.", "energies": "Differences of single points on those structures, with all electrons and scalar relativity (X2C), in x2c-TZVPPall with diffuse s, p and d functions (on H, x2c-TZVPall with a diffuse s). Each electronic state is the lowest found in ωB97X-D3(BJ), and the other methods start from it. Open shells are unrestricted, and so is a singlet where that was found to lower it. The main method is ωB97M-V, whose VV10 term is added after convergence, and B2GP-PLYP is a double hybrid. Each species has the spin that is lowest in ωB97M-V, unless all three other functionals put another lower. PBE0, and r²SCAN more so, tend to spread a hole or an extra electron too widely, which makes such ions too stable. An anion counts only if it holds its electron, in ωB97M-V and at its own structure, since the energy of one that doesn't depends on the basis.", "shared_terms": "Every method's value includes the same spin–orbit shift, from two-component X2C with Boettger's screening, in a split-valence basis, with 30% exact and 70% non-collinear Slater exchange, whose spin part is scaled where a transition metal's spin would otherwise change. In tests that scaling itself lowered a state by up to 0.14 eV (2% of an ionisation energy), and which states had it isn't recorded. The shift can also miss much of a degenerate level's lowering, which matters most in small radicals of heavy metals. Adiabatic values and thresholds are for 0 K, with the same unscaled zero-point energies. Vertical ones have none. An affinity is positive where the anion lies below the neutral.", "neutrals_whose_search_was_refined_in_PBE0-D3(BJ)_in_dft": ["Mo(NtBu)2Br", "Mo(NtBu)2"]}, "checks_against_measurements": ["On 24 measured vertical ionisation energies of transition metals' compounds (d⁰ and d¹⁰ halides and oxides, metallocenes and two carbonyls), ωB97M-V is off by a mean of 0.22 eV (2.3%), which passes the limit of 5% that was set beforehand, as do its trends. It had no case like this one, so this counts as unchecked.", "On 23 measured adiabatic ionisation energies of transition metals' compounds (small oxides, carbonyls, Cp compounds and three monofluorides), ωB97M-V is off by a mean of 0.22 eV (2.9%), which passes the limit of 5% that was set beforehand, as do its trends. It had no case like this one, so this counts as unchecked.", "On 36 measured adiabatic electron affinities of transition metals' compounds (mostly oxides and carbonyls, with only two halides), ωB97M-V is off by a mean of 0.20 eV (9.8%), which passes the limit of 12% that was set beforehand, as do its trends. It had no case like this one, so this counts as unchecked.", "On 14 measured vertical detachment energies (two thirds of them of metal halides' closed-shell anions), ωB97M-V is off by a mean of 0.13 eV (2.7%), but that is too few to judge. It gave no value for 1 more. Its mean signed error is -2.0%, and its largest is 0.22 eV. Its differences between related molecules are 17% off, and 5 of the 5 that are clearly not zero have the right sign. The other methods' mean errors are PBE0-D3(BJ) 11.1% on 14, r²SCAN-D4 15.0% on 14, B2GP-PLYP-D3(BJ) 5.4% on 14, CCSD(T) 1.2% on 14.", "On 16 measured thresholds of dissociative ionisation (of halomethanes, three hydrides and three carbonyls), ωB97M-V is off by a mean of 0.25 eV (2.1%), which passes the limit of 3% that was set beforehand, as do its trends. It had no case like this one, so this counts as unchecked.", "Vertical affinities and the other thresholds have no check of their own."], "check_of_the_search": "120 of these molecules, of up to 25 atoms, were drawn at random and calculated again from other starts, with twice the search. Of 63 main-group ones, 59 kept their ionisation energies and adiabatic affinity within 0.05 eV (about 0.5% of an ionisation energy), and in 1 a value changed by over 0.2 eV or only one search found the ion. Of 57 with a transition metal, 54 kept their ionisation energies and adiabatic affinity within 0.05 eV (about 0.5% of an ionisation energy), and in none a value changed by over 0.2 eV or only one search found the ion.", "check_in_a_second_code": "Psi4 1.11 repeated ωB97M-V's single points for 56 small molecules drawn at random, from its own first guess and with no search for the electronic state. Of 99 adiabatic ionisation energies and affinities, 88 agree within 0.02 eV (about 0.2% of an ionisation energy, or 1% of an affinity), and 9 differ by over 0.1 eV. In 8 of those Psi4's total energies are the higher, as they would be if it stopped in a higher state. The median difference is 0.3 meV. ", "doubts": ["Some of these results are doubtful; see the notes after them."], "ionisation": {"vertical_ionisation_energy": {"eV": {"ωB97M-V": 7.77, "PBE0-D3(BJ)": 7.65, "r²SCAN-D4": 7.55, "B2GP-PLYP-D3(BJ)": 7.28}, "agreement": "They agree on its sign, and span 0.49 eV (6% of ωB97M-V's).", "of_which_eV": {"spin–orbit": 0.0}}, "adiabatic_ionisation_energy": {"eV": {"ωB97M-V": 7.34, "PBE0-D3(BJ)": 7.16, "r²SCAN-D4": 7.1, "B2GP-PLYP-D3(BJ)": 6.75}, "agreement": "They agree on its sign, and span 0.59 eV (8% of ωB97M-V's).", "of_which_eV": {"zero-point": 0.03, "spin–orbit": 0.0}}, "the_ion's_relaxation_from_the_neutral's_structure_in_ωB97M-V_eV": -0.46, "the_orbital_that_is_emptied_in_ωB97M-V": {"percent_on": {"Mo 4d": 64, "Mo 5s": 18, "N 2p": 9}, "rms_radius_Å": 1.5, "without_that_electron_it_is_a": "singlet"}}, "attachment": {"vertical_electron_affinity": {"eV": {"ωB97M-V": 1.57, "PBE0-D3(BJ)": 1.32, "r²SCAN-D4": 1.26, "B2GP-PLYP-D3(BJ)": 1.49}, "agreement": "They agree on its sign, and span 0.31 eV (20% of ωB97M-V's).", "of_which_eV": {"spin–orbit": 0.0}}, "adiabatic_electron_affinity": {"eV": {"ωB97M-V": 1.78, "PBE0-D3(BJ)": 1.53, "r²SCAN-D4": 1.52, "B2GP-PLYP-D3(BJ)": 1.71}, "agreement": "They agree on its sign, and span 0.26 eV (15% of ωB97M-V's).", "of_which_eV": {"zero-point": 0.06, "spin–orbit": 0.01}}, "anion's_vertical_detachment_energy": {"eV": {"ωB97M-V": 1.8, "PBE0-D3(BJ)": 1.55, "r²SCAN-D4": 1.51, "B2GP-PLYP-D3(BJ)": 1.96}, "agreement": "They agree on its sign, and span 0.45 eV (25% of ωB97M-V's).", "of_which_eV": {"spin–orbit": 0.01}}, "the_ion's_relaxation_from_the_neutral's_structure_in_ωB97M-V_eV": -0.15, "the_extra_electron's_orbital_in_the_relaxed_anion_in_ωB97M-V": {"percent_on": {"Mo 4d": 69, "Mo 5s": 24}, "rms_radius_Å": 1.6, "without_that_electron_it_is_a": "doublet"}}, "breaking": {"a_threshold_is": "The least energy that an electron has to bring, for two parts at rest in their lowest forms. An ion can appear later than that, since no barrier or rate of breaking is calculated, and attachment happens only at the molecule's resonances, which aren't calculated either. A negative threshold means that the step gives out energy. To break a bond into neutrals or an ion pair, an electron usually has to excite the molecule first, which can take several eV more than the energy given. Only the breaks that are listed were calculated, and another, such as one within a ligand or the loss of H2 or HX, may need less.", "breaks": [{"parts": [{"species": "Mo(NtBu)Br", "name": "bromo(tert-butylimido)molybdenum", "spins": {"Mo(NtBu)Br": "quartet", "Mo(NtBu)Br⁺": "triplet", "Mo(NtBu)Br⁻": "triplet"}, "in_ωB97M-V_eV": {"adiabatic ionisation energy": 7.26, "adiabatic electron affinity": 1.42}}, {"species": "NtBu", "name": "tert-butylnitrene", "spins": {"NtBu": "triplet", "NtBu⁺": "doublet", "NtBu⁻": "doublet"}, "in_ωB97M-V_eV": {"adiabatic ionisation energy, to NtBu⁺ (rearranged)": 6.0, "adiabatic electron affinity": 0.28}, "notes": ["NtBu⁺ has 1 stretched or broken C–C bond (2.60 Å) and 1 new C–N contact at a bonding distance (1.42 Å)."]}], "thresholds": [{"bond dissociation energy at 0 K": "Mo(NtBu)2Br → Mo(NtBu)Br + NtBu", "eV": {"ωB97M-V": 4.31, "PBE0-D3(BJ)": 4.29, "r²SCAN-D4": 4.42, "B2GP-PLYP-D3(BJ)": 4.91}, "agreement": "They agree on its sign, and span 0.62 eV (14% of ωB97M-V's).", "of_which_eV": {"zero-point": -0.12, "spin–orbit": 0.0}}, {"dissociative ionisation": "e⁻ + Mo(NtBu)2Br → Mo(NtBu)Br⁺ + NtBu + 2 e⁻", "eV": {"ωB97M-V": 11.57, "PBE0-D3(BJ)": 11.52, "r²SCAN-D4": 11.63, "B2GP-PLYP-D3(BJ)": 12.12}, "agreement": "They agree on its sign, and span 0.60 eV (5% of ωB97M-V's).", "of_which_eV": {"zero-point": -0.12, "spin–orbit": 0.0}, "dissociation_energy_of_Mo(NtBu)2Br⁺_into_these_in_ωB97M-V_eV": 4.23}, {"dissociative ionisation": "e⁻ + Mo(NtBu)2Br → Mo(NtBu)Br + NtBu⁺ (rearranged) + 2 e⁻", "eV": {"ωB97M-V": 10.31, "PBE0-D3(BJ)": 10.21, "r²SCAN-D4": 10.33, "B2GP-PLYP-D3(BJ)": 10.91}, "agreement": "They agree on its sign, and span 0.70 eV (7% of ωB97M-V's).", "of_which_eV": {"zero-point": -0.12, "spin–orbit": 0.0}, "dissociation_energy_of_Mo(NtBu)2Br⁺_into_these_in_ωB97M-V_eV": 2.98}, {"dissociative attachment": "e⁻ + Mo(NtBu)2Br → Mo(NtBu)Br⁻ + NtBu", "eV": {"ωB97M-V": 2.89, "PBE0-D3(BJ)": 3.24, "r²SCAN-D4": 3.5, "B2GP-PLYP-D3(BJ)": 3.53}, "agreement": "They agree on its sign, and span 0.64 eV (22% of ωB97M-V's).", "of_which_eV": {"zero-point": -0.14, "spin–orbit": 0.0}, "dissociation_energy_of_Mo(NtBu)2Br⁻_into_these_in_ωB97M-V_eV": 4.67}, {"dissociative attachment": "e⁻ + Mo(NtBu)2Br → Mo(NtBu)Br + NtBu⁻", "eV": {"ωB97M-V": 4.03, "PBE0-D3(BJ)": 4.09, "r²SCAN-D4": 4.14, "B2GP-PLYP-D3(BJ)": 4.66}, "agreement": "They agree on its sign, and span 0.63 eV (16% of ωB97M-V's).", "of_which_eV": {"zero-point": -0.2, "spin–orbit": 0.0}, "dissociation_energy_of_Mo(NtBu)2Br⁻_into_these_in_ωB97M-V_eV": 5.81}, {"ion pair": "e⁻ + Mo(NtBu)2Br → Mo(NtBu)Br⁻ + NtBu⁺ (rearranged) + e⁻", "eV": {"ωB97M-V": 8.9, "PBE0-D3(BJ)": 9.17, "r²SCAN-D4": 9.4, "B2GP-PLYP-D3(BJ)": 9.54}, "agreement": "They agree on its sign, and span 0.64 eV (7% of ωB97M-V's).", "of_which_eV": {"zero-point": -0.14, "spin–orbit": 0.0}}]}, {"parts": [{"species": "Mo(NtBu)2", "name": "bis(tert-butylimido)molybdenum", "spins": {"Mo(NtBu)2": "triplet", "Mo(NtBu)2⁺": "doublet", "Mo(NtBu)2⁻": "quartet"}, "in_ωB97M-V_eV": {"adiabatic ionisation energy": 6.25, "adiabatic electron affinity": 1.4}}, {"species": "Br", "name": "bromine atom", "spins": {"Br": "doublet", "Br⁺": "triplet", "Br⁻": "singlet"}, "in_ωB97M-V_eV": {"adiabatic ionisation energy": 11.71, "adiabatic electron affinity": 3.23}}], "thresholds": [{"bond dissociation energy at 0 K": "Mo(NtBu)2Br → Mo(NtBu)2 + Br", "eV": {"ωB97M-V": 4.08, "PBE0-D3(BJ)": 4.17, "r²SCAN-D4": 4.24, "B2GP-PLYP-D3(BJ)": 4.27}, "agreement": "They agree on its sign, and span 0.19 eV (5% of ωB97M-V's).", "of_which_eV": {"zero-point": -0.04, "spin–orbit": -0.15}}, {"dissociative ionisation": "e⁻ + Mo(NtBu)2Br → Mo(NtBu)2⁺ + Br + 2 e⁻", "eV": {"ωB97M-V": 10.33, "PBE0-D3(BJ)": 10.31, "r²SCAN-D4": 10.37, "B2GP-PLYP-D3(BJ)": 10.72}, "agreement": "They agree on its sign, and span 0.41 eV (4% of ωB97M-V's).", "of_which_eV": {"zero-point": -0.01, "spin–orbit": -0.15}, "dissociation_energy_of_Mo(NtBu)2Br⁺_into_these_in_ωB97M-V_eV": 2.99}, {"dissociative ionisation": "e⁻ + Mo(NtBu)2Br → Mo(NtBu)2 + Br⁺ + 2 e⁻", "eV": {"ωB97M-V": 15.79, "PBE0-D3(BJ)": 15.92, "r²SCAN-D4": 16.05, "B2GP-PLYP-D3(BJ)": 15.94}, "agreement": "They agree on its sign, and span 0.26 eV (2% of ωB97M-V's).", "of_which_eV": {"zero-point": -0.04, "spin–orbit": -0.2}, "dissociation_energy_of_Mo(NtBu)2Br⁺_into_these_in_ωB97M-V_eV": 8.45}, {"dissociative attachment": "e⁻ + Mo(NtBu)2Br → Mo(NtBu)2⁻ + Br", "eV": {"ωB97M-V": 2.68, "PBE0-D3(BJ)": 2.86, "r²SCAN-D4": 2.98, "B2GP-PLYP-D3(BJ)": 3.16}, "agreement": "They agree on its sign, and span 0.48 eV (18% of ωB97M-V's).", "of_which_eV": {"zero-point": -0.12, "spin–orbit": -0.15}, "dissociation_energy_of_Mo(NtBu)2Br⁻_into_these_in_ωB97M-V_eV": 4.46}, {"dissociative attachment": "e⁻ + Mo(NtBu)2Br → Mo(NtBu)2 + Br⁻", "eV": {"ωB97M-V": 0.85, "PBE0-D3(BJ)": 0.91, "r²SCAN-D4": 0.91, "B2GP-PLYP-D3(BJ)": 1.03}, "agreement": "They agree on its sign, and span 0.18 eV (21% of ωB97M-V's).", "of_which_eV": {"zero-point": -0.04, "spin–orbit": 0.0}, "dissociation_energy_of_Mo(NtBu)2Br⁻_into_these_in_ωB97M-V_eV": 2.63}, {"ion pair": "e⁻ + Mo(NtBu)2Br → Mo(NtBu)2⁺ + Br⁻ + e⁻", "eV": {"ωB97M-V": 7.1, "PBE0-D3(BJ)": 7.05, "r²SCAN-D4": 7.04, "B2GP-PLYP-D3(BJ)": 7.49}, "agreement": "They agree on its sign, and span 0.45 eV (6% of ωB97M-V's).", "of_which_eV": {"zero-point": -0.01, "spin–orbit": 0.01}}]}], "notes": ["In ωB97M-V the lowest dissociative ionisation here is e⁻ + Mo(NtBu)2Br → Mo(NtBu)Br + NtBu⁺ (rearranged) + 2 e⁻, at 10.31 eV. Another is lower in B2GP-PLYP-D3(BJ).", "Of the thresholds given, the lowest whose ion keeps its own bonds is e⁻ + Mo(NtBu)2Br → Mo(NtBu)2⁺ + Br + 2 e⁻, at 10.33 eV.", "In ωB97M-V the lowest dissociative attachment here is e⁻ + Mo(NtBu)2Br → Mo(NtBu)2 + Br⁻, at 0.85 eV. It's the lowest in the other methods too."]}, "structures": [{"species": "Mo(NtBu)2Br", "spin": "doublet", "⟨S²⟩_in_ωB97M-V": 0.76, "in_ωB97X-D3(BJ)": {"parts": [{"part": "Mo", "count": 1, "Hirshfeld_charge_e": 0.61, "Hirshfeld_spin": 1.01}, {"part": "NtBu", "count": 2, "distances_Å": {"Mo–N": 1.718}, "Hirshfeld_charge_e": -0.17, "Hirshfeld_spin": -0.01}, {"part": "Br", "count": 1, "distances_Å": {"Mo–Br": 2.453}, "Hirshfeld_charge_e": -0.26, "Hirshfeld_spin": 0.02}], "angles_degrees": {"Br–Mo–N": [120], "N–Mo–N": [112]}, "zero_point_energy_eV": 6.959, "atoms_Å": "Mo 0.000 0.000 0.000; C 1.305 0.794 -3.561; C 1.368 1.643 -2.285; C 0.407 2.836 -2.375; C 2.801 2.126 -2.026; N 0.960 0.815 -1.169; H 0.282 0.427 -3.731; H 1.975 -0.076 -3.477; H 1.617 1.390 -4.433; H 0.417 3.409 -1.435; H 0.704 3.505 -3.197; H -0.621 2.490 -2.558; H 3.483 1.268 -1.925; H 2.846 2.712 -1.095; H 3.153 2.758 -2.857; C -3.894 -0.960 -0.693; C -2.894 0.094 -1.187; C -2.681 -0.032 -2.700; C -3.373 1.506 -0.820; N -1.638 -0.131 -0.504; H -3.531 -1.973 -0.923; H -4.028 -0.880 0.397; H -4.872 -0.820 -1.180; H -1.970 0.728 -3.054; H -2.278 -1.025 -2.951; H -3.633 0.105 -3.237; H -3.499 1.598 0.269; H -4.339 1.719 -1.305; H -2.641 2.259 -1.149; Br 0.529 0.232 2.384"}}, {"species": "Mo(NtBu)2Br⁺", "spin": "singlet", "spins_relaxed": ["singlet", "triplet"], "starts_relaxed": {"by the learned potential": 38, "by DFT": 3}, "in_ωB97X-D3(BJ)": {"parts": [{"part": "Mo", "count": 1, "Hirshfeld_charge_e": 0.92}, {"part": "NtBu", "count": 2, "distances_Å": {"Mo–N": 1.691}, "Hirshfeld_charge_e": 0.08}, {"part": "Br", "count": 1, "distances_Å": {"Mo–Br": 2.374}, "Hirshfeld_charge_e": -0.07}], "angles_degrees": {"Br–Mo–N": [104], "N–Mo–N": [109]}, "zero_point_energy_eV": 6.985, "atoms_Å": "Mo 0.000 0.000 0.000; C 1.160 0.901 -3.543; C 1.267 1.727 -2.256; C 0.299 2.917 -2.252; C 2.709 2.191 -2.007; N 0.906 0.866 -1.135; H 0.135 0.536 -3.701; H 1.846 0.040 -3.516; H 1.439 1.529 -4.402; H 0.340 3.451 -1.291; H 0.586 3.618 -3.049; H -0.734 2.591 -2.435; H 3.396 1.333 -1.968; H 2.783 2.749 -1.062; H 3.027 2.851 -2.827; C -3.846 -0.892 -0.742; C -2.871 0.204 -1.196; C -2.659 0.164 -2.711; C -3.333 1.587 -0.715; N -1.612 -0.058 -0.509; H -3.493 -1.888 -1.051; H -3.969 -0.879 0.351; H -4.828 -0.717 -1.205; H -1.983 0.965 -3.041; H -2.247 -0.806 -3.028; H -3.625 0.306 -3.218; H -3.445 1.605 0.379; H -4.308 1.816 -1.170; H -2.618 2.369 -1.010; Br -0.064 1.439 1.887"}}, {"species": "Mo(NtBu)2Br⁻", "spin": "singlet", "⟨S²⟩_in_ωB97M-V": 0.01, "spins_relaxed": ["singlet", "triplet"], "electronic_energies_of_other_low_spins_over_this_one_eV": {"triplet": {"ωB97M-V": 0.18, "PBE0-D3(BJ)": 0.07, "r²SCAN-D4": 0.13, "B2GP-PLYP-D3(BJ)": 0.36}}, "starts_relaxed": {"by the learned potential": 68, "by DFT": 5}, "in_ωB97X-D3(BJ)": {"parts": [{"part": "Mo", "count": 1, "Hirshfeld_charge_e": 0.3}, {"part": "NtBu", "count": 2, "distances_Å": {"Mo–N": 1.741}, "Hirshfeld_charge_e": -0.45}, {"part": "Br", "count": 1, "distances_Å": {"Mo–Br": 2.525}, "Hirshfeld_charge_e": -0.41}], "angles_degrees": {"Br–Mo–N": [123, 124], "N–Mo–N": [113]}, "zero_point_energy_eV": 6.903, "atoms_Å": "Mo 0.000 0.000 0.000; C 0.704 1.620 -3.357; C 1.609 0.610 -2.633; C 3.025 1.194 -2.483; C 1.667 -0.706 -3.424; N 1.072 0.342 -1.328; H 0.629 2.545 -2.764; H -0.310 1.207 -3.459; H 1.095 1.866 -4.362; H 3.670 0.480 -1.948; H 3.478 1.418 -3.465; H 2.985 2.123 -1.891; H 0.657 -1.134 -3.509; H 2.296 -1.436 -2.891; H 2.080 -0.549 -4.437; C -2.596 -1.076 -2.552; C -2.867 -0.282 -1.265; C -3.338 1.139 -1.613; C -3.940 -1.000 -0.427; N -1.657 -0.192 -0.496; H -1.827 -0.566 -3.151; H -2.212 -2.076 -2.298; H -3.511 -1.185 -3.162; H -3.509 1.714 -0.689; H -2.558 1.659 -2.190; H -4.272 1.120 -2.203; H -3.589 -2.007 -0.154; H -4.893 -1.092 -0.980; H -4.124 -0.441 0.505; Br 0.766 -0.184 2.399"}}], "notes_on_the_results": {"doubts": ["ωB97M-V lies 0.35 eV outside the other functionals' range for e⁻ + Mo(NtBu)2Br → Mo(NtBu)Br⁻ + NtBu, so the main value is unsure. In smaller compounds of transition metals where it did so, CCSD(T) usually lay towards the others.", "In the reference determinant of B2GP-PLYP-D3(BJ), Mo(NtBu)2Br is a mixture of spins (⟨S²⟩ is 0.91, against 0.75 for a pure doublet), which makes B2GP-PLYP-D3(BJ) less sure.", "In the reference determinant of B2GP-PLYP-D3(BJ), Mo(NtBu)Br⁺ is a mixture of spins (⟨S²⟩ is 2.29, against 2.00 for a pure triplet), which makes B2GP-PLYP-D3(BJ) less sure.", "In the reference determinant of B2GP-PLYP-D3(BJ), Mo(NtBu)Br⁻ is a mixture of spins (⟨S²⟩ is 2.18, against 2.00 for a pure triplet), which makes B2GP-PLYP-D3(BJ) less sure.", "The methods disagree on the spin of Mo(NtBu)2: the singlet is lower in B2GP-PLYP-D3(BJ), by up to 0.08 eV. The relaxed Mo(NtBu)2 is taken as the triplet in every method.", "In the reference determinant of B2GP-PLYP-D3(BJ), Mo(NtBu)2⁺ is a mixture of spins (⟨S²⟩ is 1.30, against 0.75 for a pure doublet), which makes B2GP-PLYP-D3(BJ) less sure.", "In the reference determinant of B2GP-PLYP-D3(BJ), Mo(NtBu)2Br at the anion's structure is a mixture of spins (⟨S²⟩ is 1.13, against 0.75 for a pure doublet), which makes B2GP-PLYP-D3(BJ) less sure."]}, "run_times": ["ωB97X-D3(BJ) relaxations of a neutral species, with its vibrations, and its single points in four functionals and with spin–orbit coupling, and its ions at that structure, its Hartree–Fock orbitals and its dipole in small fields, in PySCF, 2 runs (29 to 30 atoms): 3,590 to 4,548 s each on 16 vCPUs (AMD EPYC, Intel Xeon).", "search over the ions' shapes, conformers and spins, with the learned potential OrbMol-v2, 4 runs (14 to 30 atoms): 72 to 457 s each on 4 vCPUs (AMD EPYC, Intel Xeon).", "ωB97X-D3(BJ) relaxations of a cation, with its vibrations, and its single points in four functionals and with spin–orbit coupling, in PySCF, 2 runs (29 to 30 atoms): 3,227 to 3,662 s each on 16 vCPUs (AMD EPYC).", "ωB97X-D3(BJ) relaxations of an anion, with its vibrations, and its single points in four functionals and with spin–orbit coupling, in PySCF, 2 runs (29 to 30 atoms): 5,592 to 6,088 s each on 16 vCPUs (AMD EPYC).", "search over shapes, conformers and spins, with the learned potential OrbMol-v2, 2 runs (14 to 16 atoms): 24 to 90 s each on 4 vCPUs (AMD EPYC).", "ωB97X-D3(BJ) relaxations of a neutral species, with its vibrations, and its single points in four functionals and with spin–orbit coupling, and its ions at that structure, its Hartree–Fock orbitals and its dipole in small fields, in PySCF (16 atoms): 2,698 s on 8 vCPUs (AMD EPYC).", "ωB97X-D3(BJ) relaxations of a cation, with its vibrations, and its single points in four functionals and with spin–orbit coupling, in PySCF (16 atoms): 2,096 s on 8 vCPUs (AMD EPYC).", "ωB97X-D3(BJ) relaxations of an anion, with its vibrations, and its single points in four functionals and with spin–orbit coupling, in PySCF (16 atoms): 3,501 s on 8 vCPUs (AMD EPYC).", "ωB97X-D3(BJ) relaxations of a neutral species, with its vibrations, and its single points in four functionals and with spin–orbit coupling, and its ions at that structure, its Hartree–Fock orbitals and its dipole in small fields, in PySCF, 2 runs (1 to 14 atoms): 18 to 732 s each on 4 vCPUs (AMD EPYC).", "ωB97X-D3(BJ) relaxations of a cation, with its vibrations, and its single points in four functionals and with spin–orbit coupling, in PySCF, 2 runs (1 to 14 atoms): 17 to 588 s each on 4 vCPUs (AMD EPYC).", "ωB97X-D3(BJ) relaxations of an anion, with its vibrations, and its single points in four functionals and with spin–orbit coupling, in PySCF, 2 runs (1 to 14 atoms): 22 to 656 s each on 4 vCPUs (AMD EPYC).", "a repeat of two charges' ωB97M-V single points, for the orbital between them, in PySCF (30 atoms): 205 s on 16 vCPUs (Intel Xeon)."]}